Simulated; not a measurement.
{"formula": "Ba2BiSbO6", "space_group": "C2/m", "property": "point defect", "of": {"defect": "Sb vacancy"}, "method": {"name": "r²SCAN supercell at one k-point, searched from several starting structures in PBEsol, corrected for its size, and set against HSE06's band edges", "program": "VASP 6.6.1, with our DFT code for the band edges and the permittivity, and pydefect 0.10.1 for the correction", "known_error": "This sort of defect wasn't checked systematically, but donors' levels deeper than 0.1 eV were 0.4 eV from measured ones on average, and anion vacancies' 0.6 eV; formation energies were 0.5 eV off for Schottky and Frenkel pairs, nearly all in halides, and a like calculation of neutral oxygen vacancies was 0.8 eV off."}, "notes": ["Charges from +3 to −5 were calculated, in a supercell of 60 atoms whose images lie 10.5 Å apart. There, at one mean-value k-point, away from Γ, VASP relaxed 63 defect structures with PBEsol, and then, with r²SCAN, the best at each charge that the defect held. A relaxation stops, often at its first step in the second functional, once it is predicted to gain under 4 meV more in the first or 8 meV in the second, and that gain is counted. One that runs out of steps may have up to 50 meV left. The size correction (after Kumagai and Oba) uses a static permittivity of 28 to 32 by axis.", "The band edges are HSE06's, by our DFT code, 2.8 eV apart. Aligned by the mean electrostatic potential, HSE06's valence-band top lies 0.41 eV below r²SCAN's, and its conduction-band bottom 0.14 eV above r²SCAN's, whose gap is 2.25 eV with the supercell's settings. These values leave out spin–orbit coupling, which narrows the ground state's gap by 0.26 eV. Unless it is said below, a deep level stays put while those edges move, so its depth changes by that edge's shift.", "Only the nearest neighbours are listed, so longer bonds may be left out.", "The remaining notes are on the crystal's structure and ground state.", "With spin–orbit coupling a gap in r²SCAN is usually too narrow, so it needn't be nearer the real one than the gap without."], "caution": "Some of these results are doubtful; see the notes after them.", "structure": {"cell": {"a": 10.465, "b": 6.041, "c": 6.094, "beta": 125.32}, "sites": [["Ba", "4i", 0.2489, 0, 0.7459], ["Bi", "2a", 0, 0, 0], ["Sb", "2d", 0, 0.5, 0.5], ["O", "4i", 0.2692, 0, 0.2141], ["O", "8j", 0.0294, 0.2666, 0.2999]], "relaxed_in": "r²SCAN", "starting_structure": "a measured one from the Crystallography Open Database"}, "values": {"stable_charges": null, "transition_levels": null, "formation_energy_with_fermi_level_at_valence_band_top_eV": null, "formation_energy_with_fermi_level_in_mid_gap_eV": null}, "ground_state": {"method": "r²SCAN", "program": "our DFT code", "energy_above_hull_meV_per_atom": 0, "magnetic_order": "none"}, "notes_on_the_results": {"notes": ["The defect's levels aren't settled, since at a charge of −3 the whole cell rearranged. Started from the same rearrangement, the perfect supercell gains nothing that matters in PBEsol, so the rearrangement is the defect's own, and reaches too far for this cell.", "The study goes on without counting those runs of the defect, so none of the numbers below is settled. As the Fermi level rises through the gap, the defect's charge goes from +3 to −1, then −5. (+3/−1) lies 0.50 eV above the valence-band top and 2.31 eV below the conduction-band bottom. It takes more than one electron at once (negative U), and there the charge +2 lies 0.06 eV higher, +1 lies 0.43 eV higher and 0 lies 0.18 eV higher. (−1/−5) isn't settled: at a charge of −4, the search for a trapped hole found only one that has at most a quarter of its orbital on any one atom, and whose depth this method can't give. The charge of −1 may not be stable at all, since the state at a charge of −4 may lie lower.", "At a charge of −5, its 6 nearest O (at first 2.00 Å away) move about 0.25 Å outwards. At a charge of −1, its 6 nearest O (at first 2.00 Å away) move about 0.25 Å outwards. At a charge of +3, one O atom nearby moves 1.4 Å towards the site, and then has 2 O at 1.48 Å.", "Formation energy, not settled: 1.90 eV with the Fermi level in mid-gap (2.91 eV at the valence-band top and −5.12 eV at the conduction-band bottom), under the conditions of growth that favour the defect most, with a chemical potential, counted from the element at 0 K, of −4.43 eV for Sb, in equilibrium with O₂ gas at 1000 K and 1 bar, solid Ba₃Bi₂O₇ (structure by analogy) and solid Ba₅Sb₂O₁₀ (structure by analogy). Under the conditions that favour it least, it costs 4.02 eV more. Where the energy is below zero, the defect would form until it had moved the Fermi level.", "At a charge of −1 the defect can capture an electron from the conduction-band bottom, which frees 1.74 eV. Its luminescence isn't settled, since its level (−1/−2) turns on whether one of its orbitals moves with a band edge, which is in doubt, so these numbers are only for information. The atoms then move, by 1.8 amu^½ Å in mass-weighted distance, and give 0.40 eV to phonons, so the emission peaks at 1.33 eV. Of that relaxation, 0.28 eV is the correction for the cell's size, mostly for the ions' polarisation beyond it. The motion and its forces are only those within the cell. By the forces that set off that motion, the phonons' mean energy is 46 meV, and so the Huang–Rhys factor is 8.8. That makes the band 0.32 eV wide at half its height in the cold, and 0.38 eV at 300 K. The two states' parabolas cross 1.1 eV up, which is the classical barrier to capture without light. Any error in HSE06's gap passes into these energies. This capture is at the level (−1/−2), 1.07 eV above the valence-band top and 1.74 eV below the conduction-band bottom. That isn't among the levels above, since the state at a charge of −2 misses being stable by 0.07 eV where it comes nearest. In that state, with one unpaired electron, its 6 nearest O (at first 2.00 Å away) move about 0.25 Å outwards.", "At a charge of −3 at least one starting structure didn't settle, or rearranged the whole cell, and is left out. At a charge of −3 or above, the vacancy's holes can bond the anions around it in many ways. So further starting structures brought those anions together, or moved one towards the empty site. The most promising new structures, if any, were also relaxed in r²SCAN, and count where it finds them clearly lower. A still lower one isn't ruled out. At a charge of −5 the correction for the cell's size is 2.9 eV. It takes the charge as a point, and hasn't been tested here at so high a charge, so what rests on that state is less sure than usual.", "These further numbers aren't settled. A state at a charge of −4 isn't counted, since a carrier might trap itself more deeply. Another state at a charge of −3 isn't counted, since the whole cell rearranged. If they are counted, then by r²SCAN's own states, at +3, +2, +1, 0, −1, −2, −3, −4 and −5, the metastable (−4/−5) lies 0.58 eV above the valence-band top, (−1/−5) lies 1.00 eV above the valence-band top and the uncounted state at a charge of −3 misses being stable by 0.56 eV. A carrier in a wide orbital is counted from its band edge there, and moves with it from r²SCAN to HSE06. The energy of a hole in a wide orbital depends on the cell. At its one k-point, the perfect crystal's highest filled level lies 0.05 eV below the valence-band top. At a charge of −4 the search for a trapped hole found one that is bound by 0.09 eV, but only 20% of it lies on its leading atom. The distortion that traps the hole costs 1.66 eV, so that its light would peak at 1.06 eV.", "The remaining notes are on the crystal's structure and ground state.", "Without spin–orbit coupling, a wide gap in r²SCAN of an oxide of Bi is typically within about 10% of the measured edge of absorption."]}, "run_times": {"this_property": ["Our DFT code, r²SCAN single point (10 atoms, 4×4×4 k-mesh): 8 s on 4 vCPUs (AMD EPYC).", "Our DFT code, HSE06 single point with band energies (10 atoms, 4×4×4 k-mesh, bands at 3 k-points): 40 s on 16 vCPUs (AMD EPYC).", "Our DFT code, r²SCAN single point with band energies (10 atoms, 5×5×5 k-mesh, bands at 4 k-points): 10 s on 4 vCPUs (AMD EPYC).", "Our DFT code, r²SCAN DFPT Γ-point phonons, permittivity and Born charges with their ground state (10 atoms, 4×4×4 k-mesh, further k-points of its own for the field's response): 22 s on 16 vCPUs (AMD EPYC).", "pydefect, finite-size charge corrections, 80 runs: 1 to 3 s each on 4 vCPUs, summing to 2.8 min.", "Its runs, timed or not, include those on the perfect crystal, and any on an element, but not those behind its hull of competing phases."]}}